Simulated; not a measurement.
{"formula": "CaNpS3", "space_group": "Pnma", "property": "relaxed structure and formation energy", "method": {"name": "r²SCAN", "program": "dft", "known_error": "On compounds of Pa to Cm in our tests, with or without rVV10, it missed over 50 measured formation enthalpies by 0.07 to 0.08 eV per atom and 147 volumes by 2.2% on average."}, "notes": ["A learned potential took the relaxation's first steps, and DFT finished it. No distortion of lower symmetry was looked for, except any that an order of spins or orbitals brings, so the crystal may be unstable against one.", "The values with spin–orbit coupling rest on a further run, with no atom moved and the spins started along c. All the others leave it out. With Pa to Cm we haven't tested the coupling's effect on the formation energy against measurement, and it can differ much between functionals and between programs.", "The hull is built from a list of measured and predicted phases of these elements, in the same method. Most of those were relaxed by a learned potential and then loosely by DFT, which in a few left the potential's cell as it was.", "In our tests the cohesive energies of Th to Cm missed by up to 1 eV per atom.", "A label such as S1 counts that element's sites, in the structure's order.", "The formation energy is relative to fcc Ca, α-Np and orthorhombic S₈.", "Our list of phases has no other structure of this formula, so none was compared.", "A partly filled 5f shell has several states in r²SCAN, and a calculation can end in one that is up to 0.1 eV per atom above the lowest, with another gap and another ranking of the magnetic orders.", "The moments on neptunium are the spins alone, without the orbital moment, which opposes the spin and is usually as large or larger. The real moments on neptunium, and their order, may be quite different, or they may vanish.", "Neptunium has no stable isotope, so this crystal is radioactive.", "r²SCAN can choose the wrong magnetic order, or give one to a crystal that really has none."], "caution": "Some of these results are doubtful; see the notes after them.", "structure": {"cell": {"a": 7.521, "b": 4.002, "c": 15.181}, "sites": [["Ca", "4c", 0.1094, 0.25, 0.2149], ["Np", "4c", 0.2632, 0.25, 0.9592], ["S", "4c", 0.0137, 0.25, 0.4042], ["S", "4c", 0.1707, 0.25, 0.7869], ["S", "4c", 0.3735, 0.25, 0.5611]], "relaxed_in": "r²SCAN", "before_relaxation": {"source": "a calculated one from the Alexandria database", "space_group": "Pnma", "cell": {"a": 7.382, "b": 3.984, "c": 15.243}, "sites": [["Ca", "4c", 0.1085, 0.25, 0.2147], ["Np", "4c", 0.2601, 0.25, 0.9605], ["S", "4c", 0.0155, 0.25, 0.406], ["S", "4c", 0.1725, 0.25, 0.787], ["S", "4c", 0.3723, 0.25, 0.5615]]}}, "values": {"formation_energy_eV_per_atom": -2.074, "energy_above_hull_meV_per_atom": 42, "cohesive_energy_eV_per_atom": 5.14, "band_gap_eV": 0.81, "gap_is_direct": false, "least_direct_gap_eV": 0.86, "density_g_per_cm3": 5.43, "volume_Å3_per_atom": 22.85, "magnetic_order": "ferromagnetic", "kind_of_order_is_decided_in_this_method": false, "net_moment_μB_per_formula_unit": 3.0, "formation_energy_with_spin_orbit_eV_per_atom": -2.069, "band_gap_with_spin_orbit_eV": 0.78, "dimensions_of_bonding": 3, "is_polar": false, "nearest_neighbours_Å": {"Np–S": 2.71, "Ca–S": 2.82}, "neighbours": {"Ca": "8 S (7 at 2.82 to 3.08 and 1 at 3.54 Å)", "Np": "7 S at 2.71 to 2.95 Å", "S1": "3 Np (2 at 2.74 and 1 at 2.80 Å) and 2 Ca at 2.96 and 3.54 Å", "S2": "1 Np at 2.71 Å and 4 Ca (2 at 2.82 and 2 at 2.91 Å)", "S3": "3 Np (2 at 2.73 and 1 at 2.95 Å) and 2 Ca at 3.08 Å"}, "shortest_distances_of_other_pairs_Å": {"Ca–Ca": 3.91}, "lowest_mixture_of_other_formulas": [{"formula": "CaS", "space_group": "Fm-3m", "share_of_atoms": 0.4, "formation_energy_eV_per_atom": -2.461, "structure_is_from": "the Materials Project"}, {"formula": "Np3S5", "space_group": "Pnma", "share_of_atoms": 0.4, "formation_energy_eV_per_atom": -2.105, "structure_is_from": "the Materials Project"}, {"formula": "NpS3", "space_group": "P2_1/m", "share_of_atoms": 0.2, "formation_energy_eV_per_atom": -1.451, "structure_is_by_analogy": true}], "energy_above_that_mixture_meV_per_atom": 42}, "notes_on_the_results": {"notes": ["Through its 8 S, Ca shares faces with 4 Ca and 1 Np, edges with 4 Np, and corners with 4 Ca and 5 Np. Through its 7 S, Np shares a face with 1 Ca, edges with 4 Ca and 6 Np, and corners with 5 Ca.", "The magnetic order is undecided, since the states that were compared may fill their orbitals differently.", "The band gap is indirect, from Γ to the zone-boundary point k = (0.5, 0, 0). Both edges of the gap belong to the majority spin. The least direct gap within one spin lies at Γ. r²SCAN puts the filled 5f levels of neptunium too high and the empty ones too low, so the real gap may be much wider than r²SCAN's. Here k is in the reciprocal axes of the conventional cell."]}, "run_times": {"relaxation_and_ground_state": ["The learned potential PET-OMat, first guess at the structure, which DFT may not use (20 atoms): 11 s on 4 vCPUs (AMD EPYC).", "r²SCAN single point, 5 runs (20 atoms): from 92 s (40 k-points, light settings) to 24 min (40 k-points, spin-polarised, light settings) on 4 vCPUs (Intel Xeon), summing to 52 min.", "r²SCAN single point, 14 runs (spin-polarised): from 59 s (40 atoms, 24 k-points, light settings) to 16 min (40 atoms, 48 k-points) on 16 vCPUs, summing to 74 min.", "r²SCAN relaxation, with its SCF unconverged (20 atoms, 100 k-points, spin-polarised): 3.9 min on 16 vCPUs (Intel Xeon).", "r²SCAN relaxation, 3 runs (spin-polarised): from 2.9 min (40 atoms, 12 k-points, 5 steps) to 29 min (20 atoms, 100 k-points, 8 steps) on 16 vCPUs (Intel Xeon), summing to 45 min.", "r²SCAN single point, with its SCF unconverged (20 atoms, 48 k-points, spin-polarised, light settings): 3.8 min on 16 vCPUs (Intel Xeon).", "r²SCAN single point with band energies, 3 runs (20 atoms, spin-polarised): from 4.8 min (24 k-points, bands at 18 k-points) to 8.5 min (80 k-points, bands at 16 k-points) on 16 vCPUs (Intel Xeon), summing to 21 min.", "r²SCAN+SOC single point with band energies (20 atoms, 24 k-points, bands at 18 k-points): 22 min on 16 vCPUs (Intel Xeon).", "Together these used 49 vCPU-hours."]}}